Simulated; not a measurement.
{"material": "amorphous SiO₂/largely crystalline HfO₂ with an oxide layer of 50% In and 50% Ti", "family": "dipole layers between amorphous silica and largely crystalline hafnia", "design": {"dopant": "In", "codopant": "Ti", "share": 50}, "added_cations_1e14_per_cm2": {"In": 3.63, "Ti": 3.63}, "method": "Learned potentials made this structure. NEP89 quenched the two films, and PET-MAD relaxed them, and then, with every mass set to 25 u, melted the middle of the stack at 5000 K, held it at 3200 K for 4.5 ps, cooled it to 1400 K in 9 ps and then to 100 K, and relaxed it. r²SCAN at 500 eV (PAW, Γ point, dipole correction) then relaxed it for up to 12 steps, towards 0.12 eV/Å. Atoms tagged 0 stayed where the potentials put them, and those tagged 2 moved as one body. The undoped stacks' and crystalline oxides' values were calculated beforehand in the DFT code, with the same PAW files. A threshold shift is the vacuum step of a blank, which is the same stack with a layer of HfO₂, less this stack's.", "check_against_measurements": "This method missed its check: for six elements, differences between mean shifts were 0.32 V off, where 0.25 was allowed and predicting no change gives 0.44. That supports a large change's direction, and not its size. The other quantities are unchecked. No measured shift was compared for In. Measured with Ti alone, in other stacks: about +0.25 V for 1 nm of its oxide (Maeng et al., Applied Physics Letters 96, 082905, 2010).", "limits": "There is no silicon channel, gate metal or fixed charge, and the layer was put at the interface by hand. The potentials have no explicit long-range electrostatics. PET-MAD's energies favour large dipoles more than r²SCAN's do, so it probably exaggerates differences between layers. The slab's free faces can set its gap. The melt's height is fixed by an assumed volume for each oxide, which the added thickness mostly repeats.", "note": "This is one small glass. Its step scatters from glass to glass by 0.6 to 1.2 V, depending on the layer, so only the mean of many is a prediction. A state's shares are as the DFT code divides it among the atoms, and another division would give other shares.", "zero_of_the_shifts": "The blank only adds HfO₂ to HfO₂, which should shift nothing, yet its vacuum step lies 0.26 ± 0.05 V from that of the stack with no layer, for an unknown cause. So the zero of these shifts is unsure by about that much, and those from the blank were mostly more negative than the measured ones. This layer's mean shift is negative from the blank and positive from the stack with no layer, so the calculation doesn't show which way it moves a threshold.", "threshold_shift_of_all_cells_V": {"mean": -0.048, "standard_error": 0.059, "cells": 126, "mean_from_the_stack_with_no_layer": 0.223}, "r2SCAN": {"vacuum_step_hafnia_less_silica_eV": -1.52, "slab_gap_eV": 3.011, "highest_filled_state_shares": {"O": 0.95, "Si": 0.01, "Hf": 0.03, "Ti": 0.0, "In": 0.02}, "lowest_empty_state_shares": {"O": 0.19, "Si": 0.0, "Hf": 0.04, "Ti": 0.76, "In": 0.0}, "threshold_shift_V": 0.752, "largest_force_left_eV_per_angstrom": 0.058, "dopants": {"In": {"effective_coordination_number": 5.39, "oxygen_bond_angstrom": 2.144, "share_of_its_oxygens_on_Si": 0.28, "share_of_its_oxygens_on_Hf": 0.67}, "Ti": {"effective_coordination_number": 4.62, "oxygen_bond_angstrom": 1.888, "share_of_its_oxygens_on_Si": 0.44, "share_of_its_oxygens_on_Hf": 0.38}}, "Si_O_Si_bridges": 42, "oxygens_on_one_Si": 12, "O_O_bonds": 0}, "structure_from_the_learned_potentials": {"cell_angstrom": [10.5, 10.5, 29.0], "elements": "O Si Si O O Si Si O O Si O O O O O O Si Si O O O O O Si O O O O O Si O O Si Si Si O O O O O Si O Si O O Si O Si O O O O O O Si Si Si O Si O Si O O O O O Si Si Si O O O O O Hf O O O O O Hf O Hf O Hf O O O O Hf O O O O O Hf O Hf Hf O Hf O O Hf Hf O O O O Hf O O Hf O O Hf Hf O Hf Hf O Hf Hf O O O Hf O O O O Hf O Hf O O Hf Hf O O O O O O O O Ti O O In Ti O O O O In O Ti O O O Ti In O O In", "tags": "1000100101101101111100110000111110100111001011001001100111001011001001112222122121212212112222211222212112121122122112121111112121122112221111111111111111111111111111", "positions_angstrom": [[1.551, 2.534, 10.921], [0.858, 0.258, 6.549], [0.683, 7.931, 6.201], [0.767, 7.976, 7.831], [9.024, 6.458, 17.851], [5.648, 7.048, 6.456], [1.409, 3.101, 6.614], [6.462, 6.138, 14.757], [6.904, 7.275, 5.403], [2.624, 1.39, 11.466], [10.06, 9.493, 12.671], [8.52, 2.298, 8.076], [5.356, 10.433, 11.478], [5.518, 2.659, 15.083], [2.857, 6.079, 7.921], [2.025, 10.433, 11.83], [1.924, 6.211, 11.401], [6.809, 1.874, 14.413], [9.095, 7.576, 11.198], [2.192, 8.784, 9.85], [10.346, 3.455, 6.356], [1.143, 9.414, 5.667], [3.459, 1.881, 12.757], [9.343, 9.192, 11.278], [4.306, 6.373, 5.8], [8.108, 4.556, 6.855], [7.948, 8.412, 7.488], [8.141, 2.042, 5.603], [8.009, 10.108, 11.282], [7.737, 2.633, 9.498], [8.564, 5.027, 11.812], [1.251, 5.674, 9.994], [7.037, 7.041, 13.529], [8.178, 8.204, 5.867], [6.633, 0.009, 10.549], [1.36, 10.481, 8.072], [1.685, 6.778, 5.673], [3.398, 1.443, 9.98], [6.382, 9.335, 9.464], [2.888, 1.344, 15.845], [8.206, 0.493, 6.157], [6.148, 6.028, 7.604], [8.79, 3.511, 12.319], [6.993, 0.261, 7.252], [1.866, 5.039, 12.448], [2.422, 8.909, 11.447], [1.627, 2.932, 8.201], [8.802, 3.104, 6.68], [10.156, 9.513, 9.888], [5.395, 8.51, 7.185], [6.852, 3.969, 9.106], [8.688, 2.748, 10.851], [3.411, 6.374, 10.681], [9.749, 0.4, 6.671], [2.838, 5.842, 6.327], [2.477, 2.744, 9.555], [8.1, 6.323, 10.979], [6.812, 6.699, 11.942], [6.639, 9.308, 7.92], [1.596, 1.596, 5.981], [0.976, 4.566, 13.712], [2.412, 4.269, 6.041], [6.363, 8.526, 13.644], [6.722, 1.44, 9.83], [9.667, 7.594, 5.678], [8.064, 9.692, 5.162], [2.807, 5.536, 9.402], [0.899, 9.18, 8.922], [7.376, 5.182, 8.172], [8.07, 6.1, 9.36], [7.743, 2.756, 13.382], [3.425, 4.053, 9.518], [4.578, 6.62, 22.027], [4.248, 8.369, 23.838], [3.1, 10.12, 23.412], [7.057, 4.87, 23.791], [5.976, 4.931, 20.168], [9.502, 8.372, 23.835], [7.1, 10.123, 21.832], [0.742, 4.878, 20.04], [0.436, 1.37, 22.305], [3.507, 3.022, 18.117], [5.693, 4.869, 22.313], [8.514, 8.332, 19.644], [3.103, 3.119, 23.409], [1.805, 4.875, 23.788], [7.639, 0.945, 15.514], [7.106, 6.614, 21.83], [8.519, 4.896, 19.915], [10.052, 8.404, 18.317], [4.576, 3.12, 22.018], [4.574, 10.122, 22.027], [9.827, 6.623, 22.022], [1.804, 1.37, 23.778], [9.501, 4.875, 23.838], [2.091, 10.151, 19.701], [3.463, 10.205, 17.888], [8.356, 6.62, 23.415], [5.691, 1.372, 22.316], [9.499, 1.366, 23.833], [8.354, 3.121, 23.42], [6.055, 3.15, 18.226], [1.85, 3.124, 21.825], [2.2, 3.081, 19.771], [4.707, 4.796, 18.273], [7.106, 3.12, 21.833], [0.688, 10.182, 18.162], [9.826, 3.124, 22.029], [6.018, 1.314, 20.218], [9.963, 1.386, 18.657], [9.82, 10.12, 22.017], [7.06, 8.369, 23.783], [10.078, 4.713, 18.386], [1.85, 10.117, 21.824], [1.855, 6.619, 21.825], [7.367, 3.16, 19.716], [7.382, 6.509, 19.661], [4.245, 1.374, 23.837], [4.698, 8.555, 18.17], [3.103, 6.619, 23.413], [3.297, 8.57, 19.876], [7.328, 10.16, 19.771], [2.326, 6.746, 19.745], [3.21, 1.317, 20.009], [0.764, 4.913, 16.833], [8.849, 8.605, 16.432], [0.441, 4.874, 22.31], [0.69, 1.341, 20.24], [1.807, 8.372, 23.782], [1.212, 7.176, 18.068], [0.695, 8.404, 20.166], [8.354, 10.119, 23.414], [7.057, 1.374, 23.792], [7.555, 6.904, 16.285], [6.333, 8.456, 16.619], [4.247, 4.866, 23.832], [0.44, 8.373, 22.307], [5.689, 8.371, 22.313], [10.147, 3.736, 13.2], [8.515, 1.382, 20.068], [6.478, 6.073, 17.845], [1.442, 7.656, 12.03], [3.245, 4.834, 19.816], [3.82, 10.092, 14.459], [3.506, 8.175, 16.42], [8.553, 7.166, 14.207], [7.537, 9.97, 16.617], [6.004, 8.403, 19.934], [1.88, 3.54, 14.511], [2.201, 3.343, 16.476], [4.099, 1.566, 14.422], [5.829, 0.763, 13.725], [3.789, 8.55, 12.199], [6.163, 10.382, 18.028], [8.876, 3.079, 18.172], [4.756, 1.428, 18.486], [1.22, 8.932, 15.374], [2.7, 9.782, 15.941], [8.654, 10.378, 18.076], [3.576, 5.048, 16.573], [0.907, 2.789, 18.193], [5.058, 9.568, 13.044], [2.119, 6.49, 16.227], [4.028, 6.728, 18.549], [0.806, 6.074, 14.478], [10.484, 7.979, 13.931]]}, "structure_after_r2SCAN": {"cell_angstrom": [10.5, 10.5, 29.0], "elements": "O Si Si O O Si Si O O Si O O O O O O Si Si O O O O O Si O O O O O Si O O Si Si Si O O O O O Si O Si O O Si O Si O O O O O O Si Si Si O Si O Si O O O O O Si Si Si O O O O O Hf O O O O O Hf O Hf O Hf O O O O Hf O O O O O Hf O Hf Hf O Hf O O Hf Hf O O O O Hf O O Hf O O Hf Hf O Hf Hf O Hf Hf O O O Hf O O O O Hf O Hf O O Hf Hf O O O O O O O O Ti O O In Ti O O O O In O Ti O O O Ti In O O In", "tags": "1000100101101101111100110000111110100111001011001001100111001011001001112222122121212212112222211222212112121122122112121111112121122112221111111111111111111111111111", "positions_angstrom": [[1.466, 2.54, 10.88], [0.858, 0.258, 6.549], [0.683, 7.931, 6.201], [0.767, 7.976, 7.831], [8.939, 6.754, 17.769], [5.648, 7.048, 6.456], [1.409, 3.101, 6.614], [6.308, 6.321, 14.752], [6.904, 7.275, 5.403], [2.536, 1.412, 11.445], [10.02, 9.564, 12.646], [8.52, 2.298, 8.076], [5.343, 10.519, 11.491], [5.359, 2.872, 14.978], [2.857, 6.079, 7.921], [1.954, 10.458, 11.824], [1.838, 6.25, 11.366], [6.661, 2.058, 14.377], [9.032, 7.63, 11.207], [2.191, 8.802, 9.852], [10.346, 3.455, 6.356], [1.143, 9.414, 5.667], [3.359, 1.961, 12.714], [9.31, 9.242, 11.254], [4.306, 6.373, 5.8], [8.108, 4.556, 6.855], [7.948, 8.412, 7.488], [8.141, 2.042, 5.603], [7.992, 10.172, 11.24], [7.724, 2.635, 9.483], [8.55, 5.084, 11.781], [1.201, 5.736, 9.936], [6.923, 7.132, 13.486], [8.178, 8.204, 5.867], [6.602, 0.04, 10.528], [1.36, 10.481, 8.072], [1.685, 6.778, 5.673], [3.355, 1.461, 9.99], [6.35, 9.349, 9.464], [2.761, 1.511, 15.816], [8.206, 0.493, 6.157], [6.148, 6.028, 7.604], [8.711, 3.561, 12.284], [6.993, 0.261, 7.252], [1.711, 5.04, 12.359], [2.379, 8.939, 11.45], [1.627, 2.932, 8.201], [8.802, 3.104, 6.68], [10.146, 9.518, 9.873], [5.395, 8.51, 7.185], [6.852, 3.969, 9.106], [8.651, 2.77, 10.84], [3.349, 6.393, 10.7], [9.749, 0.4, 6.671], [2.838, 5.842, 6.327], [2.447, 2.763, 9.56], [8.05, 6.372, 10.965], [6.743, 6.727, 11.912], [6.639, 9.308, 7.92], [1.596, 1.596, 5.981], [0.851, 4.621, 13.656], [2.412, 4.269, 6.041], [6.319, 8.651, 13.567], [6.685, 1.46, 9.791], [9.667, 7.594, 5.678], [8.064, 9.692, 5.162], [2.773, 5.561, 9.406], [0.899, 9.18, 8.922], [7.376, 5.182, 8.172], [8.046, 6.126, 9.352], [7.579, 2.883, 13.299], [3.382, 4.077, 9.56], [4.469, 6.928, 21.955], [4.139, 8.678, 23.766], [2.99, 10.428, 23.34], [6.948, 5.178, 23.72], [5.867, 5.226, 20.101], [9.392, 8.681, 23.763], [6.99, 10.432, 21.76], [0.637, 5.173, 19.974], [0.326, 1.678, 22.234], [3.416, 3.306, 18.039], [5.583, 5.178, 22.241], [8.406, 8.606, 19.573], [2.993, 3.428, 23.338], [1.695, 5.184, 23.716], [7.542, 1.236, 15.509], [6.996, 6.922, 21.758], [8.415, 5.2, 19.844], [9.955, 8.682, 18.256], [4.466, 3.428, 21.947], [4.465, 10.431, 21.955], [9.718, 6.932, 21.95], [1.694, 1.678, 23.706], [9.391, 5.184, 23.766], [1.983, 10.447, 19.628], [3.384, 10.494, 17.845], [8.246, 6.929, 23.343], [5.581, 1.68, 22.245], [9.389, 1.674, 23.762], [8.245, 3.429, 23.348], [5.958, 3.451, 18.155], [1.741, 3.432, 21.754], [2.093, 3.363, 19.705], [4.605, 5.102, 18.197], [6.996, 3.429, 21.762], [0.614, 10.461, 18.04], [9.717, 3.432, 21.958], [5.918, 1.625, 20.147], [9.86, 1.669, 18.567], [9.711, 10.428, 21.945], [6.95, 8.678, 23.712], [9.971, 5.011, 18.322], [1.741, 10.426, 21.753], [1.745, 6.928, 21.753], [7.268, 3.456, 19.643], [7.266, 6.801, 19.61], [4.135, 1.683, 23.766], [4.608, 8.848, 18.156], [2.993, 6.927, 23.341], [3.178, 8.866, 19.819], [7.24, 10.445, 19.71], [2.242, 7.018, 19.689], [3.105, 1.614, 19.945], [0.66, 5.191, 16.773], [8.751, 8.872, 16.298], [0.332, 5.182, 22.239], [0.57, 1.631, 20.158], [1.698, 8.68, 23.71], [1.122, 7.443, 18.039], [0.564, 8.743, 20.092], [8.244, 10.428, 23.342], [6.947, 1.683, 23.721], [7.445, 7.159, 16.221], [6.251, 8.727, 16.576], [4.138, 5.174, 23.761], [0.33, 8.682, 22.235], [5.579, 8.68, 22.242], [10.045, 3.724, 13.202], [8.414, 1.669, 19.976], [6.38, 6.346, 17.789], [1.389, 7.693, 12.013], [3.141, 5.104, 19.739], [3.66, 10.237, 14.434], [3.475, 8.446, 16.437], [8.435, 7.248, 14.172], [7.456, 10.215, 16.56], [5.907, 8.704, 19.909], [1.793, 3.632, 14.47], [2.109, 3.626, 16.431], [3.947, 1.724, 14.403], [5.706, 0.861, 13.806], [3.742, 8.615, 12.222], [6.08, 10.656, 17.987], [8.78, 3.372, 18.112], [4.666, 1.716, 18.418], [1.186, 8.836, 15.37], [2.592, 9.964, 15.933], [8.584, 10.61, 18.021], [3.433, 5.376, 16.522], [0.81, 3.069, 18.12], [4.975, 9.688, 13.051], [1.953, 6.795, 16.138], [3.974, 7.016, 18.562], [0.649, 6.126, 14.362], [10.362, 8.034, 13.894]]}, "run_times": ["melt and quench of 2 cells with the learned potential PET-MAD, 64 runs (166 atoms): 2,006 to 6,057 s each on 4 vCPUs (AMD EPYC, Intel Xeon).", "r²SCAN relaxation, 127 runs (166 atoms): 87 to 971 s each on 16 vCPUs (AMD EPYC, Intel Xeon).", "HSE06 single point, 4 runs (166 atoms): 554 to 1,938 s each on 16 vCPUs (AMD EPYC, Intel Xeon)."]}